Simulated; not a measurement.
{"material": "amorphous Ti₀.₉Al₀.₁O₁.₉₅ on Si", "family": "amorphous insulators on silicon, germanium and other cubic channels", "design": {"channel": "Si", "host": "Ti", "guest": "Al", "share": 0.1, "nitrogen": 0}, "what": "one periodic stack of amorphous Ti₀.₉Al₀.₁O₁.₉₅ and Si(001), with two interfaces", "formula": "Al4Ti36O94Si88", "method": "A stack is periodic, with two abrupt interfaces on Si(001), and has no native oxide, interlayer, hydrogen or fixed charge. The insulator has just enough extra anions to take the electrons of the faces' cut bonds. The insulator was melted and quenched between the faces by the learned potential PET-MAD, with every mass set to 25 u, under restraints that keep the channel whole, its back bonds free of anions, the anions apart and the film unpolarised. Then r²SCAN relaxed it for up to about eight steps at one k-point, with the channel's inner planes held, and lined up the two sides by the potentials at their atoms. The insulator's edges are medians over 6 cells of the glass alone, which PET-MAD quenched and r²SCAN relaxed. They are from PBE0 with 1/ε∞ of exact exchange, in one snapshot of PET-MAD's zero-point and 300 K vibrations. The channel's edges are HSE06's at r²SCAN's lattice, with the valence edge raised as spin–orbit coupling raises r²SCAN's. The code is our DFT code, but for the channel's lattice and spin–orbit shift and the glass's ε∞, which are VASP's.", "check_against_measurements": {"summary": "This method failed its check, against internal photoemission from one group on 12 channels and photoemission from seven groups on silicon. Between channels, a change in the insulator's conduction edge over the channel's valence edge was 0.68 eV off (root mean square), where 0.5 was allowed and predicting no change gives 0.70. A change of insulator was 0.69 eV off for electrons, against 0.64, and 0.87 for holes, against 0.92. Without silica, both were about twice as far off as predicting no change. Against internal photoemission, the conduction edges of insulators other than silica lay 0.5 eV too low on silicon, on average, and 0.5 eV too high on germanium. Barriers for holes were 0.7 eV too high on average, and Al₂O₃'s and HfO₂'s on silicon 0.9 to 2.3 eV too high. Nine of the alloy channels weren't compared, SiGe among them. The channel's gap, which the barrier for electrons subtracts, is unchecked, as are the density, the permittivity and the bonds.", "properties": {}}, "caveats": ["The potential feels no long-range field, and it sets where the ions near the interface end up, and so the interface's dipole. Melting eight pairs again in r²SCAN moved their mean barriers by up to 0.7 eV, and the standard errors leave that out.", "A stack has a gap if r²SCAN gives it over 0.3 eV at its one k-point. The others are averaged in, and the mean is unsound if they are the majority.", "By our own rule, a cell is partly crystallised if its cations' strongest Bragg peak is over half a perfect crystal's. Glassy ones have 0.15 to 0.4 of it, and some lie between.", "The hybrid's gaps of these glasses can miss those of real films by about 2 eV either way. Silica's is 9.9 eV against a measured 8.9 (Afanas'ev and Stesmans, 2000)."], "against_photoemission": "This very pair wasn't compared. In the check's TiO₂ on Si, the barrier for holes is 1.13 eV above one group's measured value. This design may miss by another amount.", "this_stack": {"electron_barrier_ev": 0.216, "hole_barrier_ev": 3.42, "r2scan_gap_at_one_k_point_ev": 0.4}, "mean_of_all_stacks": {"electron_barrier_ev": 0.201, "hole_barrier_ev": 3.436, "percent_with_a_gap": 50.0}, "partly_crystallised": false, "strongest_bragg_peak_of_the_cations": 0.274, "mean_atom_of_the_channel_faces": {"bonds_to_insulator_anions": 2.0, "bonds_to_insulator_cations": 0.0, "bonds_along_the_face": 0.0, "share_with_under_four_bonds": 0.0}, "largest_force_left_ev_angstrom": 0.066, "quench_ps": 14.7, "structure_from_learned_potential": {"lattice_angstrom": [[10.88, 0.0, 0.0], [0.0, 10.88, 0.0], [0.0, 0.0, 30.701]], "sites_fractional": [["Si", 0.962, 0.9745, 0.4479], ["Si", 0.2585, 0.2715, 0.4427], ["Si", 0.0157, 0.5195, 0.4423], ["Si", 0.2246, 0.724, 0.4426], ["Si", 0.5237, 0.0195, 0.4412], ["Si", 0.7285, 0.2263, 0.4375], ["Si", 0.469, 0.4744, 0.4457], ["Si", 0.7606, 0.7651, 0.4357], ["Si", 0.1218, 0.3775, 0.3975], ["Si", 0.3696, 0.1241, 0.4012], ["Si", 0.1187, 0.8768, 0.4031], ["Si", 0.371, 0.6206, 0.3995], ["Si", 0.6176, 0.376, 0.3995], ["Si", 0.8745, 0.1186, 0.3977], ["Si", 0.6205, 0.877, 0.3949], ["Si", 0.8752, 0.6225, 0.3965], ["Si", 0.999, 0.2481, 0.3549], ["Si", 0.2463, 0.9979, 0.3569], ["Si", 0.0008, 0.7522, 0.3546], ["Si", 0.2489, 0.4991, 0.3535], ["Si", 0.4957, 0.2477, 0.355], ["Si", 0.7497, 0.9991, 0.3524], ["Si", 0.4952, 0.7462, 0.3546], ["Si", 0.7466, 0.4973, 0.3548], ["Si", 0.125, 0.125, 0.3101], ["Si", 0.375, 0.375, 0.3101], ["Si", 0.125, 0.625, 0.3101], ["Si", 0.375, 0.875, 0.3101], ["Si", 0.625, 0.125, 0.3101], ["Si", 0.875, 0.375, 0.3101], ["Si", 0.625, 0.625, 0.3101], ["Si", 0.875, 0.875, 0.3101], ["Si", 0.0, 0.0, 0.2658], ["Si", 0.25, 0.25, 0.2658], ["Si", 0.0, 0.5, 0.2658], ["Si", 0.25, 0.75, 0.2658], ["Si", 0.5, 0.0, 0.2658], ["Si", 0.75, 0.25, 0.2658], ["Si", 0.5, 0.5, 0.2658], ["Si", 0.75, 0.75, 0.2658], ["Si", 0.125, 0.375, 0.2215], ["Si", 0.375, 0.125, 0.2215], ["Si", 0.125, 0.875, 0.2215], ["Si", 0.375, 0.625, 0.2215], ["Si", 0.625, 0.375, 0.2215], ["Si", 0.875, 0.125, 0.2215], ["Si", 0.625, 0.875, 0.2215], ["Si", 0.875, 0.625, 0.2215], ["Si", 0.0, 0.25, 0.1772], ["Si", 0.25, 0.0, 0.1772], ["Si", 0.0, 0.75, 0.1772], ["Si", 0.25, 0.5, 0.1772], ["Si", 0.5, 0.25, 0.1772], ["Si", 0.75, 0.0, 0.1772], ["Si", 0.5, 0.75, 0.1772], ["Si", 0.75, 0.5, 0.1772], ["Si", 0.125, 0.125, 0.1329], ["Si", 0.375, 0.375, 0.1329], ["Si", 0.125, 0.625, 0.1329], ["Si", 0.375, 0.875, 0.1329], ["Si", 0.625, 0.125, 0.1329], ["Si", 0.875, 0.375, 0.1329], ["Si", 0.625, 0.625, 0.1329], ["Si", 0.875, 0.875, 0.1329], ["Si", 0.9967, 0.0029, 0.0877], ["Si", 0.2495, 0.2521, 0.0872], ["Si", 0.0085, 0.4917, 0.0886], ["Si", 0.2468, 0.7539, 0.0901], ["Si", 0.5066, 0.9917, 0.0898], ["Si", 0.7459, 0.2535, 0.0873], ["Si", 0.4977, 0.5005, 0.0874], ["Si", 0.7478, 0.7524, 0.0883], ["Si", 0.1346, 0.3758, 0.0377], ["Si", 0.3775, 0.1161, 0.0498], ["Si", 0.1242, 0.8784, 0.045], ["Si", 0.3692, 0.6296, 0.0462], ["Si", 0.6164, 0.3755, 0.0409], ["Si", 0.8715, 0.1268, 0.0428], ["Si", 0.628, 0.874, 0.0403], ["Si", 0.8756, 0.6198, 0.0504], ["Si", 0.9749, 0.2725, 0.9988], ["Si", 0.2699, 0.9857, 0.0022], ["Si", 0.0139, 0.7271, 0.0078], ["Si", 0.2341, 0.5392, 0.9945], ["Si", 0.5086, 0.2169, 0.0024], ["Si", 0.7286, 0.0257, 0.9962], ["Si", 0.4701, 0.7705, 0.0012], ["Si", 0.7711, 0.4868, 0.0034], ["Ti", 0.6232, 0.3484, 0.7501], ["O", 0.1584, 0.7122, 0.6417], ["O", 0.8714, 0.3794, 0.9954], ["O", 0.838, 0.9264, 0.8604], ["Ti", 0.7381, 0.7446, 0.6091], ["Ti", 0.0202, 0.2964, 0.893], ["Ti", 0.2974, 0.3702, 0.8645], ["O", 0.5161, 0.5267, 0.4922], ["O", 0.9676, 0.6324, 0.9017], ["Ti", 0.8759, 0.9562, 0.5465], ["O", 0.3904, 0.9284, 0.654], ["O", 0.4261, 0.6271, 0.785], ["O", 0.1408, 0.9995, 0.6417], ["O", 0.8705, 0.793, 0.5706], ["O", 0.3783, 0.9067, 0.5685], ["O", 0.955, 0.4619, 0.4848], ["O", 0.0954, 0.2517, 0.6265], ["Ti", 0.8807, 0.8647, 0.9212], ["Ti", 0.1467, 0.229, 0.5433], ["Ti", 0.5353, 0.592, 0.8334], ["O", 0.3953, 0.5213, 0.8673], ["O", 0.8355, 0.5708, 0.7297], ["O", 0.2436, 0.3231, 0.72], ["O", 0.4637, 0.0921, 0.8061], ["O", 0.05, 0.4513, 0.7592], ["O", 0.1145, 0.4307, 0.8642], ["O", 0.1988, 0.2648, 0.9035], ["O", 0.9334, 0.7883, 0.9698], ["O", 0.9229, 0.7993, 0.6491], ["Al", 0.8977, 0.4889, 0.7738], ["O", 0.0779, 0.8861, 0.7212], ["O", 0.2599, 0.5892, 0.7307], ["O", 0.9073, 0.5764, 0.8208], ["O", 0.4204, 0.6806, 0.667], ["O", 0.7096, 0.1683, 0.737], ["O", 0.5724, 0.719, 0.7224], ["O", 0.8627, 0.3948, 0.8837], ["O", 0.582, 0.4218, 0.8019], ["O", 0.1152, 0.6303, 0.9889], ["O", 0.1206, 0.6214, 0.4559], ["Ti", 0.5098, 0.8402, 0.675], ["O", 0.1679, 0.9634, 0.8394], ["O", 0.7252, 0.2927, 0.5611], ["O", 0.491, 0.9584, 0.4883], ["O", 0.7086, 0.9668, 0.5432], ["Ti", 0.5378, 0.9673, 0.5446], ["O", 0.9842, 0.1735, 0.8576], ["O", 0.4177, 0.2598, 0.8813], ["O", 0.6183, 0.7176, 0.5675], ["O", 0.6697, 0.5197, 0.8671], ["Ti", 0.2911, 0.6255, 0.6324], ["O", 0.7488, 0.5469, 0.9556], ["O", 0.2265, 0.0487, 0.956], ["O", 0.6678, 0.1672, 0.6434], ["Ti", 0.9885, 0.0073, 0.8458], ["O", 0.3412, 0.1703, 0.6351], ["O", 0.0057, 0.5592, 0.5944], ["O", 0.1664, 0.6579, 0.823], ["O", 0.7614, 0.5162, 0.5349], ["O", 0.8146, 0.8508, 0.7302], ["Ti", 0.1498, 0.4599, 0.7143], ["O", 0.6662, 0.9538, 0.7963], ["O", 0.8622, 0.3352, 0.639], ["O", 0.4936, 0.6987, 0.9555], ["O", 0.9143, 0.086, 0.6764], ["Ti", 0.3873, 0.6571, 0.9113], ["Ti", 0.2747, 0.7852, 0.5461], ["Al", 0.268, 0.6793, 0.7811], ["O", 0.3718, 0.88, 0.9893], ["Al", 0.3171, 0.173, 0.926], ["O", 0.5111, 0.7204, 0.8693], ["O", 0.3567, 0.0428, 0.8913], ["O", 0.3239, 0.6474, 0.5751], ["Ti", 0.448, 0.5993, 0.7235], ["O", 0.6911, 0.7092, 0.4776], ["O", 0.0134, 0.4759, 0.6741], ["Ti", 0.0039, 0.3885, 0.6157], ["O", 0.7973, 0.3635, 0.7875], ["O", 0.2592, 0.3368, 0.5635], ["O", 0.1825, 0.2235, 0.4848], ["O", 0.9304, 0.0541, 0.5875], ["O", 0.4106, 0.2445, 0.9649], ["O", 0.6196, 0.1256, 0.9844], ["O", 0.7536, 0.7482, 0.8992], ["O", 0.2768, 0.782, 0.9036], ["Ti", 0.3292, 0.3276, 0.6169], ["Ti", 0.5837, 0.0712, 0.7608], ["O", 0.2385, 0.0915, 0.7558], ["O", 0.3656, 0.37, 0.457], ["Ti", 0.5075, 0.1162, 0.861], ["Ti", 0.6769, 0.852, 0.8548], ["Ti", 0.0465, 0.5814, 0.8517], ["O", 0.2879, 0.7729, 0.4872], ["O", 0.5603, 0.9465, 0.7232], ["Ti", 0.6742, 0.8181, 0.7575], ["O", 0.5877, 0.9705, 0.878], ["Ti", 0.938, 0.9058, 0.695], ["Ti", 0.1601, 0.9512, 0.771], ["O", 0.0379, 0.9302, 0.9048], ["O", 0.4897, 0.3602, 0.6065], ["Ti", 0.2853, 0.0225, 0.6164], ["O", 0.275, 0.8339, 0.7699], ["O", 0.7586, 0.6025, 0.6393], ["O", 0.6639, 0.7213, 0.8074], ["O", 0.997, 0.2368, 0.9483], ["Ti", 0.8348, 0.4999, 0.6783], ["O", 0.5207, 0.4588, 0.7187], ["O", 0.7354, 0.3703, 0.7015], ["O", 0.6424, 0.8523, 0.6397], ["Ti", 0.3232, 0.2316, 0.7602], ["Ti", 0.7251, 0.3636, 0.8428], ["Ti", 0.0226, 0.7206, 0.604], ["O", 0.5177, 0.1195, 0.5623], ["Ti", 0.7805, 0.2074, 0.6807], ["Ti", 0.6384, 0.6121, 0.5208], ["O", 0.299, 0.5381, 0.9468], ["Ti", 0.2191, 0.9365, 0.8957], ["O", 0.4936, 0.2291, 0.7438], ["O", 0.6257, 0.1252, 0.4525], ["O", 0.2003, 0.0893, 0.5646], ["Ti", 0.8504, 0.3751, 0.5232], ["O", 0.7902, 0.9786, 0.9509], ["O", 0.1171, 0.8018, 0.5612], ["O", 0.861, 0.8636, 0.454], ["Al", 0.023, 0.1045, 0.6313], ["O", 0.2929, 0.3231, 0.8088], ["O", 0.9921, 0.9901, 0.7893], ["O", 0.9883, 0.3191, 0.5556], ["O", 0.6512, 0.2194, 0.8529], ["O", 0.2591, 0.464, 0.6474], ["O", 0.7979, 0.2767, 0.4799], ["Ti", 0.8064, 0.5756, 0.9016], ["O", 0.9726, 0.0149, 0.4988], ["Ti", 0.6046, 0.2409, 0.5922]]}, "structure_after_r2scan": {"lattice_angstrom": [[10.88, 0.0, 0.0], [0.0, 10.88, 0.0], [0.0, 0.0, 30.701]], "sites_fractional": [["Si", 0.9628, 0.9739, 0.4476], ["Si", 0.2629, 0.2733, 0.4407], ["Si", 0.0221, 0.5202, 0.4413], ["Si", 0.2268, 0.7244, 0.4421], ["Si", 0.5268, 0.0229, 0.4397], ["Si", 0.7303, 0.2276, 0.437], ["Si", 0.472, 0.4737, 0.4447], ["Si", 0.7604, 0.7675, 0.4359], ["Si", 0.1245, 0.3784, 0.3966], ["Si", 0.3713, 0.1243, 0.4005], ["Si", 0.1198, 0.8772, 0.4036], ["Si", 0.3739, 0.622, 0.3999], ["Si", 0.62, 0.3767, 0.3993], ["Si", 0.8767, 0.1197, 0.3982], ["Si", 0.6221, 0.8781, 0.3946], ["Si", 0.8751, 0.6224, 0.3981], ["Si", 0.9999, 0.2487, 0.3545], ["Si", 0.2467, 0.9979, 0.3564], ["Si", 0.0003, 0.7518, 0.3551], ["Si", 0.2513, 0.501, 0.3531], ["Si", 0.4973, 0.2485, 0.3546], ["Si", 0.7516, 0.0006, 0.3523], ["Si", 0.4964, 0.7471, 0.3542], ["Si", 0.7482, 0.4985, 0.3546], ["Si", 0.125, 0.125, 0.3101], ["Si", 0.375, 0.375, 0.3101], ["Si", 0.125, 0.625, 0.3101], ["Si", 0.375, 0.875, 0.3101], ["Si", 0.625, 0.125, 0.3101], ["Si", 0.875, 0.375, 0.3101], ["Si", 0.625, 0.625, 0.3101], ["Si", 0.875, 0.875, 0.3101], ["Si", 0.0, 0.0, 0.2658], ["Si", 0.25, 0.25, 0.2658], ["Si", 0.0, 0.5, 0.2658], ["Si", 0.25, 0.75, 0.2658], ["Si", 0.5, 0.0, 0.2658], ["Si", 0.75, 0.25, 0.2658], ["Si", 0.5, 0.5, 0.2658], ["Si", 0.75, 0.75, 0.2658], ["Si", 0.125, 0.375, 0.2215], ["Si", 0.375, 0.125, 0.2215], ["Si", 0.125, 0.875, 0.2215], ["Si", 0.375, 0.625, 0.2215], ["Si", 0.625, 0.375, 0.2215], ["Si", 0.875, 0.125, 0.2215], ["Si", 0.625, 0.875, 0.2215], ["Si", 0.875, 0.625, 0.2215], ["Si", 0.0, 0.25, 0.1772], ["Si", 0.25, 0.0, 0.1772], ["Si", 0.0, 0.75, 0.1772], ["Si", 0.25, 0.5, 0.1772], ["Si", 0.5, 0.25, 0.1772], ["Si", 0.75, 0.0, 0.1772], ["Si", 0.5, 0.75, 0.1772], ["Si", 0.75, 0.5, 0.1772], ["Si", 0.125, 0.125, 0.1329], ["Si", 0.375, 0.375, 0.1329], ["Si", 0.125, 0.625, 0.1329], ["Si", 0.375, 0.875, 0.1329], ["Si", 0.625, 0.125, 0.1329], ["Si", 0.875, 0.375, 0.1329], ["Si", 0.625, 0.625, 0.1329], ["Si", 0.875, 0.875, 0.1329], ["Si", 0.9975, 0.0029, 0.0881], ["Si", 0.2498, 0.2523, 0.0876], ["Si", 0.0087, 0.4922, 0.0886], ["Si", 0.2473, 0.7536, 0.0901], ["Si", 0.5064, 0.9919, 0.09], ["Si", 0.747, 0.2536, 0.0875], ["Si", 0.4989, 0.4999, 0.0878], ["Si", 0.7489, 0.7519, 0.0887], ["Si", 0.1367, 0.3772, 0.0377], ["Si", 0.3789, 0.1187, 0.0501], ["Si", 0.1257, 0.8804, 0.045], ["Si", 0.3713, 0.6289, 0.0466], ["Si", 0.6185, 0.3768, 0.0409], ["Si", 0.8743, 0.1284, 0.0431], ["Si", 0.6305, 0.8747, 0.0407], ["Si", 0.8774, 0.6216, 0.0502], ["Si", 0.9773, 0.2748, 0.9996], ["Si", 0.2738, 0.9863, 0.0032], ["Si", 0.0178, 0.7278, 0.0084], ["Si", 0.2366, 0.5409, 0.9954], ["Si", 0.5116, 0.2185, 0.0032], ["Si", 0.7299, 0.0287, 0.9982], ["Si", 0.472, 0.7719, 0.0032], ["Si", 0.7745, 0.4871, 0.0041], ["Ti", 0.632, 0.3553, 0.7501], ["O", 0.1679, 0.7139, 0.6427], ["O", 0.8742, 0.3812, 0.9931], ["O", 0.847, 0.9309, 0.8613], ["Ti", 0.7444, 0.7442, 0.6075], ["Ti", 0.0267, 0.2965, 0.8939], ["Ti", 0.3031, 0.3703, 0.8653], ["O", 0.5212, 0.5229, 0.4918], ["O", 0.9755, 0.628, 0.9033], ["Ti", 0.8798, 0.9575, 0.5465], ["O", 0.4042, 0.937, 0.652], ["O", 0.4345, 0.6308, 0.7862], ["O", 0.1533, 0.0051, 0.6413], ["O", 0.8783, 0.7942, 0.5706], ["O", 0.3861, 0.9167, 0.5675], ["O", 0.9699, 0.4532, 0.4841], ["O", 0.1025, 0.2551, 0.6287], ["Ti", 0.8862, 0.8733, 0.9232], ["Ti", 0.1561, 0.2362, 0.5413], ["Ti", 0.5383, 0.5896, 0.8358], ["O", 0.4043, 0.5201, 0.8683], ["O", 0.8482, 0.5732, 0.7298], ["O", 0.2559, 0.3282, 0.7196], ["O", 0.4721, 0.0943, 0.806], ["O", 0.0611, 0.453, 0.7597], ["O", 0.1212, 0.4299, 0.8648], ["O", 0.2059, 0.2639, 0.9034], ["O", 0.9384, 0.7893, 0.9694], ["O", 0.9385, 0.805, 0.6491], ["Al", 0.9091, 0.4922, 0.7742], ["O", 0.0885, 0.8966, 0.7205], ["O", 0.2687, 0.5942, 0.7319], ["O", 0.92, 0.5814, 0.8206], ["O", 0.4281, 0.6888, 0.6681], ["O", 0.7201, 0.1732, 0.7365], ["O", 0.5799, 0.7273, 0.7239], ["O", 0.8707, 0.3948, 0.8832], ["O", 0.59, 0.4279, 0.8015], ["O", 0.1184, 0.6323, 0.9884], ["O", 0.1236, 0.6229, 0.4571], ["Ti", 0.5191, 0.847, 0.675], ["O", 0.1775, 0.9685, 0.8404], ["O", 0.7367, 0.301, 0.5633], ["O", 0.4924, 0.9634, 0.4874], ["O", 0.7104, 0.9656, 0.5457], ["Ti", 0.5403, 0.9806, 0.5429], ["O", 0.9928, 0.1747, 0.8574], ["O", 0.4239, 0.2617, 0.8811], ["O", 0.625, 0.7031, 0.5694], ["O", 0.6799, 0.5228, 0.8669], ["Ti", 0.3024, 0.632, 0.6319], ["O", 0.7507, 0.5495, 0.9561], ["O", 0.2338, 0.0493, 0.9561], ["O", 0.6741, 0.1732, 0.6436], ["Ti", 0.9998, 0.0087, 0.8471], ["O", 0.3527, 0.1797, 0.6351], ["O", 0.018, 0.5624, 0.5942], ["O", 0.1797, 0.6575, 0.8261], ["O", 0.7734, 0.5191, 0.5296], ["O", 0.8254, 0.8537, 0.73], ["Ti", 0.1603, 0.4646, 0.7146], ["O", 0.68, 0.964, 0.7958], ["O", 0.872, 0.3389, 0.6394], ["O", 0.4968, 0.7005, 0.9569], ["O", 0.9229, 0.0892, 0.6756], ["Ti", 0.3925, 0.6585, 0.9134], ["Ti", 0.2836, 0.7923, 0.5453], ["Al", 0.2762, 0.6811, 0.7828], ["O", 0.3746, 0.8807, 0.9899], ["Al", 0.3246, 0.1735, 0.9268], ["O", 0.5173, 0.7187, 0.8707], ["O", 0.3661, 0.0449, 0.8919], ["O", 0.3366, 0.6565, 0.5749], ["Ti", 0.4576, 0.6073, 0.7244], ["O", 0.6855, 0.717, 0.4781], ["O", 0.0256, 0.479, 0.6743], ["Ti", 0.0142, 0.39, 0.6153], ["O", 0.8062, 0.3697, 0.7878], ["O", 0.263, 0.3476, 0.5632], ["O", 0.1879, 0.2246, 0.4835], ["O", 0.9384, 0.0529, 0.5875], ["O", 0.4166, 0.2481, 0.9646], ["O", 0.6213, 0.1267, 0.9847], ["O", 0.7631, 0.7525, 0.8999], ["O", 0.283, 0.7852, 0.9053], ["Ti", 0.3405, 0.3357, 0.6153], ["Ti", 0.5951, 0.0775, 0.7612], ["O", 0.2474, 0.0968, 0.7572], ["O", 0.3682, 0.3705, 0.4571], ["Ti", 0.5156, 0.1186, 0.8609], ["Ti", 0.6891, 0.8553, 0.855], ["Ti", 0.0554, 0.5818, 0.8533], ["O", 0.2917, 0.7742, 0.4871], ["O", 0.5698, 0.9541, 0.7231], ["Ti", 0.6848, 0.8268, 0.758], ["O", 0.5954, 0.9726, 0.8771], ["Ti", 0.9476, 0.9114, 0.6945], ["Ti", 0.1682, 0.9554, 0.7718], ["O", 0.0461, 0.9346, 0.9057], ["O", 0.4997, 0.3707, 0.6048], ["Ti", 0.2955, 0.0325, 0.6152], ["O", 0.2798, 0.8355, 0.7711], ["O", 0.7736, 0.6057, 0.6391], ["O", 0.6754, 0.733, 0.8083], ["O", 0.0031, 0.2379, 0.9487], ["Ti", 0.8474, 0.5028, 0.6782], ["O", 0.5318, 0.4675, 0.7185], ["O", 0.7456, 0.3747, 0.7014], ["O", 0.6524, 0.8515, 0.6402], ["Ti", 0.3318, 0.237, 0.7606], ["Ti", 0.7356, 0.3669, 0.8432], ["Ti", 0.0339, 0.7243, 0.6039], ["O", 0.5237, 0.1343, 0.5601], ["Ti", 0.7896, 0.2125, 0.6801], ["Ti", 0.6427, 0.6095, 0.5193], ["O", 0.301, 0.5394, 0.9468], ["Ti", 0.2277, 0.9396, 0.8972], ["O", 0.5031, 0.2368, 0.745], ["O", 0.628, 0.1273, 0.4533], ["O", 0.2076, 0.0971, 0.5646], ["Ti", 0.8605, 0.3758, 0.5213], ["O", 0.7935, 0.9839, 0.9522], ["O", 0.1268, 0.8084, 0.5618], ["O", 0.8608, 0.8644, 0.4555], ["Al", 0.0322, 0.1066, 0.6306], ["O", 0.2998, 0.3269, 0.809], ["O", 0.0018, 0.9864, 0.7903], ["O", 0.9982, 0.3185, 0.5563], ["O", 0.6583, 0.2232, 0.852], ["O", 0.2732, 0.4699, 0.6471], ["O", 0.7989, 0.276, 0.4806], ["Ti", 0.8122, 0.5814, 0.9033], ["O", 0.9751, 0.0149, 0.499], ["Ti", 0.6132, 0.2488, 0.5922]]}, "definitions": "The barrier for holes is the channel's valence edge less the insulator's, and that for electrons is the insulator's conduction edge less the channel's. By our own rule, the glass's valence edge passes over one filled level for every 20 anions, which in oxides usually puts it 0.2 to 0.7 eV under the highest, and with nitrogen can put it further. Its conduction edge passes over up to as many empty levels that are spread over fewer than ten atoms.", "run_times": ["r²SCAN and HSE06 on the channel's crystal in our DFT code (8 atoms): 26 s on 16 vCPUs (Intel Xeon).", "melt, quench and vibrations of the glass with PET-MAD, 6 runs (106 atoms): 2,330 to 3,290 s each on 4 vCPUs (AMD EPYC).", "r²SCAN relaxation of the glass in our DFT code, 6 runs (106 atoms): 191 to 702 s each on 16 vCPUs (AMD EPYC, Intel Xeon).", "levels of the glass in our DFT code, once with HSE06 and twice with dielectric-dependent PBE0, 6 runs (106 atoms): 245 to 395 s each on 16 vCPUs (AMD EPYC).", "melt and quench of the insulator on the channel with PET-MAD, 10 runs (222 atoms): 589 to 4,146 s each on 16 vCPUs (AMD EPYC, Intel Xeon).", "r²SCAN relaxation of the stack in our DFT code, 10 runs (222 atoms): 184 to 561 s each on 16 vCPUs (AMD EPYC, Intel Xeon)."]}